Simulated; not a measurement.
{"formula": "Y5Pd2In4", "space_group": "Pbam", "property": "dilute substitutional solute", "of": {"solute": "As"}, "method": {"name": "r²SCAN supercell, relaxed in a fixed cell and corrected for its strain", "program": "dft", "known_error": "In pure non-magnetic metals, plain r²SCAN missed 22 measured heats of solution by 0.13 eV on average and up to 0.5, 32 changes of volume by 0.6 Å³ and up to 3.8, with transition metals' the worst, and 18 bindings with a vacancy by 0.07 eV and up to 0.2, and all three heats at saturation were 0.3 to 0.7 eV too high; no compound was checked."}, "notes": ["One atom of As took the place of one of In or Pd or Y in a supercell of 88 atoms that repeats every 10.9 Å, and the atoms were relaxed in the fixed cell. Each of six unlike sites was calculated.", "An element's sites are numbered in the order in which the structure lists them."], "values": {"replaces": "In", "site": ["In", "4h", 0.2096, 0.5688, 0.5], "heat_of_solution_from_its_element_eV": -1.79, "chemical_potential_of_the_replaced_atom_for_that_heat_from_its_element_eV": -1.03, "replaces_at_saturation": "Pd", "heat_of_solution_at_saturation_eV": 1.41, "change_of_volume_Å3_per_solute_atom": -7.0}, "structure": {"cell": {"a": 8.063, "b": 18.204, "c": 3.655}, "sites": [["Y", "2a", 0, 0, 0], ["Y", "4g", 0.117, 0.4171, 0], ["Y", "4g", 0.241, 0.2193, 0], ["Pd", "4h", 0.0248, 0.3044, 0.5], ["In", "4h", 0.0786, 0.8497, 0.5], ["In", "4h", 0.2096, 0.5688, 0.5]], "relaxed_in": "r²SCAN", "starting_structure": "a calculated one from the Materials Project"}, "ground_state": {"method": "r²SCAN", "program": "dft", "energy_above_hull_meV_per_atom": 0, "magnetic_order": "none"}, "notes_on_the_results": {"notes": ["Its heat of solution on In2 is −1.79 eV, counted from black As (space group Cmce, not its usual form), so dissolving it gives off heat. That is for the growth of the host that favours the solute most, with a chemical potential, counted from the element at 0 K, of −1.03 eV for In, in equilibrium with solid Y₁₁Pd₄In₉ (structure by analogy) and solid YPd from the Materials Project. The heat would be −1.73 eV on Pd, −1.36 eV on In1, −0.01 eV on Y2, 0.35 eV on Y1 and 1.58 eV on Y3, in the growth that favours each. So those differences needn't be site preferences. The As prefers the site of In2 to that of Pd by 0.06 eV where the host is grown poorest in In or Pd, and the site of Pd to that of In2 by 0.10 eV where it is poorest in Y. At saturation the heat on Pd is 1.41 eV, with chemical potentials, counted from the elements at 0 K, of −2.98 eV for As and −1.35 eV for Pd, in equilibrium with solid Y₁₁Pd₄In₉ (structure by analogy), solid YAs from the Materials Project and solid YPdIn from the Materials Project. That heat depends on how stable solid Y₁₁Pd₄In₉ really is, for which only a predicted structure was used. The higher the heat at saturation, the less dissolves.", "With the As on In2, relaxing moves the nearest atoms: 1 Pd by 0.05 Å outwards; 8 Y by up to 0.20 Å inwards; 1 In by 0.19 Å outwards. The As ends 0.19 Å off the site, and as nearest neighbours has 8 Y at 3.05 to 3.35 Å, 1 Pd at 3.10 Å and 1 In at 3.69 Å. By the cell's stress and the host's bulk modulus, each atom of As would shrink the crystal by 7.0 Å³, or 29% of a mean atom's volume. The As itself has next to no moment. The cell has a net moment of 0.25 μB. The heat is that of this magnetic state, though a real metal may screen such moments, and the functional may overstate them.", "On Pd the As would change the volume by +3.9 Å³, and has 6 Y at 2.93 to 2.98 Å and 3 In at 3.00 to 3.58 Å. On In1 it would change the volume by −6.1 Å³, and has 2 Pd at 2.96 to 3.12 Å, 8 Y at 3.10 to 3.44 Å and 1 In at 3.66 Å. On Y2 it would change the volume by −4.7 Å³, ends 0.87 Å off the site, and has 2 Pd at 2.59 Å, 2 Y at 2.84 to 3.02 Å and 2 In at 2.91 Å. On Y1 it would change the volume by −8.6 Å³, and has 4 Y at 2.95 to 3.46 Å and 8 In at 3.23 to 3.47 Å.", "No site between the atoms was calculated. Each cell was relaxed again after the As had been pushed 0.3 Å off its place, so that no symmetry could hold it. That gained no more than 0.02 eV. A lower form may still have been missed. Zero-point motion and the entropy of vibrations are left out."]}, "run_times": {"this_property": ["Choice of a supercell: 2 s on 16 vCPUs (Intel Xeon).", "r²SCAN single point, 12 runs: from 26 s (22 atoms, 288 k-points) to 4.8 min (88 atoms, 8 k-points, spin-polarised) on 16 vCPUs, summing to 32 min.", "r²SCAN single point, 4 runs (88 atoms, 72 k-points, spin-polarised): 16 to 54 min each on 32 vCPUs, summing to 2.2 h.", "r²SCAN relaxation in a fixed cell, 21 runs (88 atoms, 8 k-points): from 48 s (4 steps) to 6.8 min (spin-polarised, 6 steps) on 16 vCPUs, summing to 52 min.", "Together these used 93 vCPU-hours.", "Its runs, timed or not, include those on the perfect crystal, but not any shared ones behind its elements' energies and its competing phases."]}}